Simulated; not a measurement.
{"formula": "SrNiPdAs2", "space_group": "P4/nmm", "property": "relaxed structure and formation energy", "method": {"name": "r²SCAN", "program": "dft", "known_error": "On compounds other than oxides and halides in our tests, it missed measured formation enthalpies by 0.06 eV per atom and volumes by 1.6% on average. Its competing phases and elements may have used any of our builds. Put on one zero, their energies agreed within 0.13 meV per atom in nine of ten, but about one magnetic run in fifty ended in another state."}, "notes": ["A learned potential took the relaxation's first steps, and DFT finished it. No distortion of lower symmetry was looked for, except any that an order of spins or orbitals brings, so the crystal may be unstable against one.", "The hull is built from a list of measured and predicted phases of these elements, in the same method. Most of those were relaxed by a learned potential and then loosely by DFT, which in a few left the potential's cell as it was.", "In our tests the cohesive energies of 22 transition metals missed by 0.4 eV per atom on average, and a compound carries its elements' errors in proportion.", "The states at the Fermi level are averaged over about 0.1 eV.", "A label such as As1 counts that element's sites, in the structure's order.", "Our list of phases has no other structure of this formula, so none was compared."], "structure": {"origin_choice": 2, "cell": {"a": 4.329, "c": 10.017}, "sites": [["Sr", "2c", 0.25, 0.25, 0.2435], ["Ni", "2a", 0.75, 0.25, 0], ["Pd", "2c", 0.25, 0.25, 0.6326], ["As", "2b", 0.75, 0.25, 0.5], ["As", "2c", 0.25, 0.25, 0.889]], "relaxed_in": "r²SCAN", "before_relaxation": {"source": "a calculated one from the Open Quantum Materials Database", "space_group": "P4/nmm", "origin_choice": 2, "cell": {"a": 4.362, "c": 10.155}, "sites": [["Sr", "2c", 0.25, 0.25, 0.2424], ["Ni", "2a", 0.75, 0.25, 0], ["Pd", "2c", 0.25, 0.25, 0.6332], ["As", "2b", 0.75, 0.25, 0.5], ["As", "2c", 0.25, 0.25, 0.8873]]}}, "values": {"formation_energy_eV_per_atom": -0.732, "energy_above_hull_meV_per_atom": 58, "cohesive_energy_eV_per_atom": 3.99, "band_gap_eV": 0.0, "states_at_fermi_level_per_eV_per_atom": 0.56, "unenhanced_sommerfeld_coefficient_mJ_per_K2_per_mol_of_atoms": 1.32, "density_g_per_cm3": 7.12, "volume_Å3_per_atom": 18.78, "magnetic_order": "none", "dimensions_of_bonding": 3, "is_polar": false, "nearest_neighbours_Å": {"Ni–As": 2.43, "Pd–As": 2.54, "Sr–Ni": 3.26}, "neighbours": {"Sr": "4 Ni at 3.26 Å, 4 Pd at 3.30 Å and 8 As (4 at 3.34 and 4 at 3.36 Å) [1 more As at 3.55 Å]", "Ni": "4 As at 2.43 Å, 4 Ni at 3.06 Å and 4 Sr at 3.26 Å [NiAs₄ tetrahedron, angles 102 to 126°]", "Pd": "5 As (4 at 2.54 and 1 at 2.57 Å) and 4 Sr at 3.30 Å [distorted PdAs₅ square pyramid]", "As1": "4 Pd at 2.54 Å and 4 Sr at 3.36 Å", "As2": "4 Ni at 2.43 Å, 1 Pd at 2.57 Å and 4 Sr at 3.34 Å"}, "lowest_mixture_of_other_formulas": [{"formula": "Sr2Pd3As3", "space_group": "Immm", "share_of_atoms": 0.533, "formation_energy_eV_per_atom": -0.951, "structure_is_by_analogy": true}, {"formula": "SrNi2As2", "space_group": "I4/mmm", "share_of_atoms": 0.333, "formation_energy_eV_per_atom": -0.729, "structure_is_from": "the Materials Project"}, {"formula": "Ni11As8", "space_group": "P4_12_12", "share_of_atoms": 0.09, "formation_energy_eV_per_atom": -0.309, "structure_is_from": "the Materials Project"}, {"formula": "NiAs2", "space_group": "Pnnm", "share_of_atoms": 0.043, "formation_energy_eV_per_atom": -0.28, "structure_is_from": "the Materials Project"}], "energy_above_that_mixture_meV_per_atom": 58}, "notes_on_the_results": {"notes": ["Through its 8 As, Sr shares faces with 4 Sr and 5 Pd, edges with 4 Sr and 4 Ni, and corners with 4 Sr, 8 Ni and 4 Pd. Through its 4 As, Ni shares edges with 4 Sr and 4 Ni, and corners with 8 Sr, 4 Ni (Ni–As–Ni 126°) and 4 Pd. Through its 5 As, Pd shares faces with 5 Sr, edges with 4 Pd, and corners with 4 Sr, 4 Ni and 4 Pd (Pd–As–Pd 117°).", "The formation energy is relative to fcc Sr (ferromagnetic in r²SCAN, unlike the real metal; the moments lower that metal by about 8 meV per Sr atom), ferromagnetic fcc Ni, fcc Pd (ferromagnetic in r²SCAN, unlike the real metal; the moments lower that metal by about 10 meV per Pd atom) and black As (not its usual form).", "No lower state came from starting with parallel or opposed spins."]}, "run_times": {"relaxation_and_ground_state": ["The learned potential PET-OMat, first guess at the structure, which DFT may not use (10 atoms): 7 s on 4 vCPUs (AMD EPYC).", "r²SCAN single point, 9 runs (10 atoms): from 9 s (192 k-points, light settings) to 26 s (192 k-points, spin-polarised, light settings) on 4 vCPUs (Intel Xeon), summing to 2.6 min.", "r²SCAN single point, 3 runs (20 atoms, spin-polarised, light settings): from 9 s (100 k-points) to 19 s (98 k-points) on 16 vCPUs, summing to 40 s.", "r²SCAN relaxation (10 atoms, 196 k-points, 6 steps): 27 s on 4 vCPUs (Intel Xeon).", "r²SCAN single point with band energies (10 atoms, 256 k-points, bands at 126 k-points): 6 s on 16 vCPUs (AMD EPYC).", "Together these used 25 vCPU-minutes."]}}